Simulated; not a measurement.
{"formula": "Ca2PtSnO6", "space_group": "P2_1/c", "property": "point defect", "of": {"defect": "Pt on Sn's site"}, "method": {"name": "HSE06 supercell at one k-point, with the atoms held where r²SCAN left them after a search in PBEsol, and corrected for its size", "program": "VASP 6.6.1, with our DFT code for the band gap and the permittivities, and pydefect 0.10.1 for the correction", "known_error": "This sort of defect wasn't checked systematically, but donors' levels deeper than 0.1 eV were 0.3 eV from measured ones on average, and anion vacancies' 0.5 eV; it binds localised holes less deeply than our study in r²SCAN, by up to 2 eV in the widest gaps."}, "notes": ["Charges from +2 to −2 were calculated, in a supercell of 80 atoms whose images lie 10.9 Å apart. There, at one mean-value k-point, away from Γ, VASP relaxed 16 defect structures with PBEsol, and then, with r²SCAN, the best at each charge that the defect held. A relaxation stops, often at its first step in the second functional, once it is predicted to gain under 4 meV more in the first or 8 meV in the second, and that gain is counted. One that runs out of steps may have up to 50 meV left. The size correction (after Kumagai and Oba) uses a static permittivity of 12.8 to 15.7 by axis.", "Where Pt has a partly filled d or f shell, its levels are less sure, since its structures and spins come from semilocal functionals, and a hybrid too can misplace such a shell.", "An electron that might trap itself beside it wasn't sought. Only the nearest neighbours are listed, so longer bonds may be left out.", "In such a compound of Pt, HSE06's gap may be too wide as well as too narrow, and the levels' depths err with it.", "The remaining notes are on the crystal's structure and ground state.", "In our tests on compounds of Rh, Ir, Pd, Pt or Au with oxygen or a halogen, the gap in r²SCAN was typically 30 to 50% narrower than HSE06's, which may itself be too wide."], "structure": {"cell": {"a": 5.456, "b": 5.64, "c": 9.451, "beta": 124.56}, "sites": [["Ca", "4e", 0.2319, 0.0589, 0.7487], ["Pt", "2a", 0, 0, 0], ["Sn", "2d", 0.5, 0, 0.5], ["O", "4e", 0.1398, 0.2014, 0.4462], ["O", "4e", 0.245, 0.6999, 0.4441], ["O", "4e", 0.3537, 0.0382, 0.2471]], "relaxed_in": "r²SCAN", "starting_structure": "a calculated one from the Alexandria database"}, "values": {"host_band_gap_eV": 2.76, "stable_charges": [0, -1], "transition_levels": [{"charges": "0/-1", "above_valence_band_eV": 2.41, "below_conduction_band_eV": 0.35}]}, "ground_state": {"method": "r²SCAN", "program": "our DFT code", "energy_above_hull_meV_per_atom": 37, "magnetic_order": "none"}, "notes_on_the_results": {"notes": ["VASP then ran HSE06 on four of the defect's structures and on the perfect cell, with the atoms held. Those are the states that were stable in r²SCAN or might become so, with any other spin that lay lowest in PBEsol but that neither of the two could hold, and the hybrid hasn't tested any other charge. The valence-band top is the perfect cell's highest level, moved by r²SCAN's step from its k-point to the true top, and the gap of 2.8 eV is HSE06's by our DFT code. These values leave out spin–orbit coupling, which narrows the ground state's gap by 0.09 eV.", "As the Fermi level rises through the gap, the defect's charge goes from 0 to −1. (0/−1) lies 2.41 eV above the valence-band top and 0.35 eV below the conduction-band bottom. No positive state was found to be stable in the gap (though the crossing (+1/0) lies only 0.01 eV inside the valence band).", "Counting from the valence-band top, the study from r²SCAN's energies, in the same gap, has (+1/0) at 0.11 eV; (0/−1) at 2.37 eV; (−1/−2) at 2.71 eV. That study's energy at a charge of +1 isn't plain r²SCAN's, whose self-interaction tends to spread a carrier. The trapped hole's energy is taken from its orbital, as calculated in the same structure without that carrier.", "At a charge of 0, it has 6 O at 2.05 Å, where Sn had 6 O at 2.06 Å. At a charge of −1, with one unpaired electron and 46% of the atoms' spin on one Pt, it has 6 O at 2.05 to 2.10 Å, where Sn had 6 O at 2.06 Å."]}, "run_times": {"this_property": ["Our DFT code, r²SCAN single point (20 atoms, 36 k-points): 11 s on 4 vCPUs (AMD EPYC).", "Our DFT code, HSE06 single point with band energies (20 atoms, 40 k-points, bands at 2 k-points): 87 s on 16 vCPUs (AMD EPYC).", "Our DFT code, r²SCAN single point with band energies (20 atoms, 72 k-points, bands at 4 k-points): 14 s on 4 vCPUs (AMD EPYC).", "Our DFT code, r²SCAN DFPT Γ-point phonons, permittivity and Born charges with their ground state (20 atoms, 72 k-points, further k-points of its own for the field's response): 91 s on 16 vCPUs (AMD EPYC).", "pydefect, finite-size charge corrections, 22 runs: 2 to 4 s each on 4 vCPUs, summing to 55 s.", "Its runs, timed or not, include those on the perfect crystal, and the semilocal search for the defect's structures."]}}